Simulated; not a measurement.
{"formula": "Y3Zn9Al2", "space_group": "Immm", "property": "surface energy and work function", "of": {"face": "(1 2 3)", "termination": "2 Zn, with Zn at 0.33 Å beneath it as cut"}, "method": {"name": "r²SCAN on a slab", "program": "dft", "known_error": "In our r²SCAN tests, work functions were 0.2 eV too low on average and up to 0.7 (37 faces of 16 crystals), and five elements' mean surface energies within 21% of measurement; compounds' are untested."}, "notes": ["The surface stress is rough: in our test on one face of a metal, it went from 0.8 to 1.9 N/m with the mesh and the thickness.", "The cut breaks 22.3 Y–Zn (3.01 to 3.44 Å), 8.1 Zn–Al (2.55 to 2.82 Å), 8.1 Zn–Zn (2.51 to 2.72 Å) and 4.0 Y–Al (3.14 to 3.50 Å) bonds per nm², for the two new faces together.", "The slab is bare and stoichiometric. A learned potential (PET-OMat) chose its cut and starting positions, from which r²SCAN relaxed it. A reconstruction may have been missed, and no other thickness was tried."], "values": {"surface_energy_J_per_m2": 1.21, "work_function_eV": 3.77, "tensile_surface_stress_averaged_over_directions_N_per_m": 0.8, "outer_atoms_move_out_from_slab_middle_A": {"Zn": {"least": -0.29, "greatest": -0.12}}}, "structure": {"cell": {"a": 4.223, "b": 9.328, "c": 12.593}, "sites": [["Y", "2a", 0, 0, 0], ["Y", "4i", 0, 0, 0.2997], ["Zn", "2d", 0.5, 0, 0.5], ["Zn", "8l", 0, 0.2773, 0.1393], ["Zn", "8l", 0, 0.3651, 0.3384], ["Al", "4h", 0, 0.2003, 0.5]], "relaxed_in": "r²SCAN", "starting_structure": "a calculated one from the Alexandria database", "slab": {"atoms": 70, "thickness_A": 12.5, "surface_cell": {"a": 8.12, "b": 12.58, "gamma": 104.6}}}, "ground_state": {"method": "r²SCAN", "program": "dft", "energy_above_hull_meV_per_atom": 8, "magnetic_order": "none"}, "run_times": {"this_property": ["The learned potential PET-OMat, first guess at the structure, which DFT may not use (14 atoms): 7 s on 4 vCPUs (AMD EPYC).", "The learned potential PET-OMat, screening and relaxations of candidate slabs, 3 runs (at most 112 atoms): from 38 s (1 face) to 5.4 min (13 faces) on 16 vCPUs, summing to 7.2 min.", "r²SCAN relaxation in a fixed cell, 4 runs (cell with vacuum, 5 steps): from 68 s (70 atoms, 12 k-points) to 2.0 min (56 atoms, 25 k-points) on 16 vCPUs (Intel Xeon), summing to 6.0 min.", "r²SCAN single point, 8 runs: from 40 s (70 atoms, 30 k-points, cell with vacuum) to 3.5 min (28 atoms, 91 k-points, cell with vacuum) on 16 vCPUs, summing to 15 min.", "Together these used 7.5 vCPU-hours.", "These runs were for 4 cuts of its faces together."]}}